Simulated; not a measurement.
{"series": "The ions of M(NMe2)3(OSiH3), in the gas", "what_changes": "the central atom, M", "about": "These values are gathered from the members' own records, and the series may have further members that aren't given here. A pair of members is compared in the methods that have both. The methods disagree on it if two put it in opposite orders, each by more than any stated margin, and it's otherwise too close to tell if one is within that margin. Signs are counted likewise. A percentage is null where the mean size is within the margin. Agreement between methods doesn't show that they're right.", "quantities": [{"quantity": "the vertical ionisation energy, in eV", "methods_and_checks": ["Single points in PySCF, in a triple-zeta basis with diffuse functions (quadruple zeta for CCSD(T)), on ωB97X-D3(BJ) structures, with a shared spin–orbit shift and, unless the value is vertical, zero-point energy. A member may never have been made. The check that follows covers only the members that are marked as within it. On 24 measured vertical ionisation energies of transition metals' compounds (d⁰ and d¹⁰ halides and oxides, metallocenes and two carbonyls), ωB97M-V is off by a mean of 0.22 eV (2.3%), which passes the limit of 5% that was set beforehand, as do its trends."], "members": [{"member": "Ti(NMe2)3(OSiH3)", "ωB97M-V": 7.95, "PBE0-D3(BJ)": 7.58, "r²SCAN-D4": 7.32, "B2GP-PLYP-D3(BJ)": 7.88}, {"member": "Zr(NMe2)3(OSiH3)", "ωB97M-V": 7.96, "PBE0-D3(BJ)": 7.54, "r²SCAN-D4": 7.23, "B2GP-PLYP-D3(BJ)": 7.92}, {"member": "Hf(NMe2)3(OSiH3)", "ωB97M-V": 7.98, "PBE0-D3(BJ)": 7.55, "r²SCAN-D4": 7.23, "B2GP-PLYP-D3(BJ)": 7.95}], "agreement": {"margin": 0.05, "all methods": {"on_each_member's_sign": {"agree": 3, "disagree": 0}, "on_each_pair's_order": {"agree": 0, "disagree": 1, "too_close_to_tell": 2}}, "PBE0-D3(BJ) against ωB97M-V": {"on_each_member's_sign": {"agree": 3, "disagree": 0}, "on_each_pair's_order": {"agree": 0, "disagree": 0, "too_close_to_tell": 3}, "mean_difference": -0.407, "mean_absolute_difference_as_percent_of_the_mean_size": 5.1, "mean_absolute_difference_in_changes_between_members_as_percent_of_their_mean_size": null}, "r²SCAN-D4 against ωB97M-V": {"on_each_member's_sign": {"agree": 3, "disagree": 0}, "on_each_pair's_order": {"agree": 0, "disagree": 0, "too_close_to_tell": 3}, "mean_difference": -0.703, "mean_absolute_difference_as_percent_of_the_mean_size": 8.8, "mean_absolute_difference_in_changes_between_members_as_percent_of_their_mean_size": null}, "B2GP-PLYP-D3(BJ) against ωB97M-V": {"on_each_member's_sign": {"agree": 3, "disagree": 0}, "on_each_pair's_order": {"agree": 0, "disagree": 0, "too_close_to_tell": 3}, "mean_difference": -0.0467, "mean_absolute_difference_as_percent_of_the_mean_size": 0.6, "mean_absolute_difference_in_changes_between_members_as_percent_of_their_mean_size": null}}}, {"quantity": "the adiabatic ionisation energy, in eV", "methods_and_checks": ["Single points in PySCF, in a triple-zeta basis with diffuse functions (quadruple zeta for CCSD(T)), on ωB97X-D3(BJ) structures, with a shared spin–orbit shift and, unless the value is vertical, zero-point energy. A member may never have been made. Each ion has the lowest form that any start reached. Other isomers weren't searched for, and may lie lower. The check that follows covers only the members that are marked as within it. On 23 measured adiabatic ionisation energies of transition metals' compounds (small oxides, carbonyls, Cp compounds and three monofluorides), ωB97M-V is off by a mean of 0.22 eV (2.9%), which passes the limit of 5% that was set beforehand, as do its trends."], "members": [{"member": "Ti(NMe2)3(OSiH3)", "ωB97M-V": 7.06, "PBE0-D3(BJ)": 6.87, "r²SCAN-D4": 6.77, "B2GP-PLYP-D3(BJ)": 6.99}, {"member": "Zr(NMe2)3(OSiH3)", "ωB97M-V": 7.08, "PBE0-D3(BJ)": 6.87, "r²SCAN-D4": 6.75, "B2GP-PLYP-D3(BJ)": 7.02}, {"member": "Hf(NMe2)3(OSiH3)", "ωB97M-V": 7.19, "PBE0-D3(BJ)": 6.95, "r²SCAN-D4": 6.81, "B2GP-PLYP-D3(BJ)": 7.13}], "agreement": {"margin": 0.05, "all methods": {"on_each_member's_sign": {"agree": 3, "disagree": 0}, "on_each_pair's_order": {"agree": 1, "disagree": 0, "too_close_to_tell": 2}}, "PBE0-D3(BJ) against ωB97M-V": {"on_each_member's_sign": {"agree": 3, "disagree": 0}, "on_each_pair's_order": {"agree": 2, "disagree": 0, "too_close_to_tell": 1}, "mean_difference": -0.213, "mean_absolute_difference_as_percent_of_the_mean_size": 3.0, "mean_absolute_difference_in_changes_between_members_as_percent_of_their_mean_size": 38.5}, "r²SCAN-D4 against ωB97M-V": {"on_each_member's_sign": {"agree": 3, "disagree": 0}, "on_each_pair's_order": {"agree": 1, "disagree": 0, "too_close_to_tell": 2}, "mean_difference": -0.333, "mean_absolute_difference_as_percent_of_the_mean_size": 4.7, "mean_absolute_difference_in_changes_between_members_as_percent_of_their_mean_size": 69.2}, "B2GP-PLYP-D3(BJ) against ωB97M-V": {"on_each_member's_sign": {"agree": 3, "disagree": 0}, "on_each_pair's_order": {"agree": 2, "disagree": 0, "too_close_to_tell": 1}, "mean_difference": -0.0633, "mean_absolute_difference_as_percent_of_the_mean_size": 0.9, "mean_absolute_difference_in_changes_between_members_as_percent_of_their_mean_size": 7.7}}}, {"quantity": "the adiabatic electron affinity, in eV", "methods_and_checks": ["Single points in PySCF, in a triple-zeta basis with diffuse functions (quadruple zeta for CCSD(T)), on ωB97X-D3(BJ) structures, with a shared spin–orbit shift and, unless the value is vertical, zero-point energy. A member may never have been made. Each ion has the lowest form that any start reached. Other isomers weren't searched for, and may lie lower. The check that follows covers only the members that are marked as within it. On 36 measured adiabatic electron affinities of transition metals' compounds (mostly oxides and carbonyls, with only two halides), ωB97M-V is off by a mean of 0.20 eV (9.8%), which passes the limit of 12% that was set beforehand, as do its trends."], "members": [{"member": "Ti(NMe2)3(OSiH3)", "ωB97M-V": 0.65, "PBE0-D3(BJ)": 0.48, "r²SCAN-D4": 0.2, "B2GP-PLYP-D3(BJ)": 0.24}, {"member": "Zr(NMe2)3(OSiH3)", "note": "In ωB97M-V the anion lies above the neutral and a free electron, so it's at best metastable.", "ωB97M-V": -0.31, "PBE0-D3(BJ)": -0.27, "r²SCAN-D4": -0.22, "B2GP-PLYP-D3(BJ)": -0.44}, {"member": "Hf(NMe2)3(OSiH3)", "note": "In ωB97M-V the anion lies above the neutral and a free electron, so it's at best metastable.", "ωB97M-V": -0.58, "PBE0-D3(BJ)": -0.54, "r²SCAN-D4": -0.45, "B2GP-PLYP-D3(BJ)": -0.62}], "agreement": {"margin": 0.05, "all methods": {"on_each_member's_sign": {"agree": 3, "disagree": 0}, "on_each_pair's_order": {"agree": 3, "disagree": 0}}, "PBE0-D3(BJ) against ωB97M-V": {"on_each_member's_sign": {"agree": 3, "disagree": 0}, "on_each_pair's_order": {"agree": 3, "disagree": 0}, "mean_difference": -0.03, "mean_absolute_difference_as_percent_of_the_mean_size": 16.2, "mean_absolute_difference_in_changes_between_members_as_percent_of_their_mean_size": 17.1}, "r²SCAN-D4 against ωB97M-V": {"on_each_member's_sign": {"agree": 3, "disagree": 0}, "on_each_pair's_order": {"agree": 3, "disagree": 0}, "mean_difference": -0.0767, "mean_absolute_difference_as_percent_of_the_mean_size": 43.5, "mean_absolute_difference_in_changes_between_members_as_percent_of_their_mean_size": 47.2}, "B2GP-PLYP-D3(BJ) against ωB97M-V": {"on_each_member's_sign": {"agree": 3, "disagree": 0}, "on_each_pair's_order": {"agree": 3, "disagree": 0}, "mean_difference": -0.193, "mean_absolute_difference_as_percent_of_the_mean_size": 37.7, "mean_absolute_difference_in_changes_between_members_as_percent_of_their_mean_size": 30.1}}}, {"quantity": "the peak of the total cross section for ionisation by electrons, in Å²", "methods_and_checks": ["The binary-encounter-Bethe (BEB) model, on PySCF's Hartree–Fock orbitals with its threshold moved to DFT's ionisation energy, or on G₀W₀'s levels from ωB97X-D3(BJ). Both have core potentials beyond Ne. On 1 measured peak cross section of a transition metal's compound, BEB on Hartree–Fock's levels is off by 0.30 Å² (2.0%), but that is too few to judge."], "members": [{"member": "Ti(NMe2)3(OSiH3)", "BEB on Hartree–Fock's levels": 32.0, "BEB on G₀W₀'s levels": 36.4}, {"member": "Zr(NMe2)3(OSiH3)", "BEB on Hartree–Fock's levels": 32.7, "BEB on G₀W₀'s levels": 37.3}, {"member": "Hf(NMe2)3(OSiH3)", "BEB on Hartree–Fock's levels": 32.6, "BEB on G₀W₀'s levels": 36.9}], "agreement": {"BEB on G₀W₀'s levels against BEB on Hartree–Fock's levels": {"on_each_member's_sign": {"agree": 3, "disagree": 0}, "on_each_pair's_order": {"agree": 3, "disagree": 0}, "mean_difference": 4.43, "mean_absolute_difference_as_percent_of_the_mean_size": 13.7, "mean_absolute_difference_in_changes_between_members_as_percent_of_their_mean_size": 42.9}}}, {"quantity": "the mean static electronic polarisability, in Å³", "methods_and_checks": ["ωB97M-V without its VV10 term, in PySCF, with all electrons in x2c-TZVPPall and diffuse functions. The polarisability is the electronic part alone, from the dipole in small static fields. The check that follows covers only the members that are marked as within it. On 16 measured polarisabilities (of hydrides, halides, three metallocenes and OsO4), ωB97M-V is off by a mean of 0.31 Å³ (3.6%), which passes the limit of 6% that was set beforehand, as do its trends."], "members": [{"member": "Ti(NMe2)3(OSiH3)", "ωB97M-V": 26.4}, {"member": "Zr(NMe2)3(OSiH3)", "ωB97M-V": 26.7}, {"member": "Hf(NMe2)3(OSiH3)", "ωB97M-V": 26.3}]}]}